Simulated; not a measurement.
{"formula": "K5H4Cl", "space_group": "R-3m", "property": "effective masses", "method": {"name": "r²SCAN without spin–orbit coupling or phonons, as the bare bands' conductivity masses, averaged over each edge's carriers at 300 K", "program": "The DFT code and BoltzTraP2 26.3.1", "known_error": "We have no test on bands as narrow as its holes', whose masses depend strongly on the functional, and whose real carriers often hop as small polarons, while in our tests the electrons' masses of 12 semiconductors were 8% off HSE06's."}, "notes": ["A carrier's mass is the harmonic mean over directions.", "The distance to the next band is the least at one k-point, among the states within 0.1 eV of the edge.", "Coordinates of k are in the reciprocal axes of the conventional cell.", "The remaining notes are on the crystal's structure and ground state.", "The gap in r²SCAN is typically 20 to 30% too narrow, by our tests."], "values": {"electron_mass_mₑ": 0.71, "electron_masses_by_direction_mₑ": {"in the ab plane": 0.56, "along c": 1.6}, "electron_density_of_states_mass_mₑ": 1.8, "effective_density_of_conduction_states_at_300_K_per_cm3": 5.9e+19, "conduction_bottom_at": "zone-boundary point k = (0, 0.5, 1)", "distance_to_the_next_conduction_band_eV": 0.4, "hole_mass_mₑ": 10, "hole_masses_by_direction_mₑ": {"in the ab plane": 7.5, "along c": 45}, "hole_density_of_states_mass_mₑ": 17, "effective_density_of_valence_states_at_300_K_per_cm3": 1.7e+21, "valence_top_at": "zone-boundary point k = (0, 0.5, 1)", "distance_to_the_next_valence_band_eV": 0.0}, "structure": {"cell": {"a": 4.107, "c": 50.393}, "sites": [["K", "3a", 0, 0, 0], ["K", "6c", 0, 0, 0.2055], ["K", "6c", 0, 0, 0.3972], ["H", "6c", 0, 0, 0.0958], ["H", "6c", 0, 0, 0.3014], ["Cl", "3b", 0, 0, 0.5]], "relaxed_in": "r²SCAN", "starting_structure": "a calculated one from the Alexandria database"}, "ground_state": {"method": "r²SCAN", "program": "dft", "energy_above_hull_meV_per_atom": 10, "magnetic_order": "none"}, "run_times": {"this_property": ["r²SCAN single point with band energies (10 atoms, 49 k-points, bands at 28 k-points): 13 s on 4 vCPUs (Intel Xeon).", "r²SCAN single point with band energies, 5 runs (10 atoms, 49 k-points): from 5 s (bands at 125 k-points) to 24 s (bands at 320 k-points) on 16 vCPUs, summing to 54 s.", "BoltzTraP2, band interpolation and Boltzmann transport (10 atoms, 6 bands, 537 irreducible k-points): 12 s on 4 vCPUs (Intel Xeon).", "Together these used 16 vCPU-minutes."]}}